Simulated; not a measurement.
{"formula": "Ca3Ni4Zn4", "space_group": "I-43m", "property": "Bader charges", "method": {"name": "r²SCAN, with Bader's analysis of the density", "program": "our DFT code", "known_error": "In our tests on over 100 crystals, our DFT code's and VASP's mean charges of an element differed by 0.01 e in the median, and by about 0.3 e at most, in perchlorates, where our DFT code's match a calculation with all the electrons."}, "notes": ["A Bader charge is not an oxidation state: in a salt it's usually smaller, and in an alloy it also counts how the atoms share the space.", "Our own script averages the atoms' charges, and gives any maximum of the density on a bond between two like atoms of a non-metal or metalloid to those atoms.", "Electrons between the atoms, as in an electride, count as an atom's unless the density has a maximum there."], "values": {"mean_charges_e": {"Ca": 1.35, "Ni": -0.58, "Zn": -0.43}, "mean_basin_volumes_Å3": {"Ca": 14.7, "Ni": 16.6, "Zn": 21.6}}, "structure": {"cell": {"a": 7.33}, "sites": [["Ca", "6b", 0, 0.5, 0.5], ["Ni", "8c", 0.1168, 0.1168, 0.1168], ["Zn", "8c", 0.3005, 0.3005, 0.3005]], "relaxed_in": "r²SCAN", "starting_structure": "a calculated one from the Alexandria database"}, "ground_state": {"method": "r²SCAN", "program": "our DFT code", "energy_above_hull_meV_per_atom": 0, "magnetic_order": "none"}, "run_times": {"this_property": ["Our DFT code, r²SCAN single point with Bader charges (11 atoms, 8×8×8 k-mesh): 26 s on 4 vCPUs (AMD EPYC)."]}}